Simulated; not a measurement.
{"material": "amorphous LaYO₃ on 4H-SiC", "family": "amorphous insulators on GaN and silicon carbide", "design": {"channel": "4H-SiC", "host": "Y", "guest": "La", "share": 0.5, "nitrogen": 0}, "what": "one periodic stack of partly crystallised LaYO₃ and 4H-SiC(0001), with two interfaces", "formula": "La18Y18C120H24O66Si120", "method": "Quenched from the melt with the learned potential PET-MAD, and partly relaxed in r²SCAN with the channel's inner planes held. The barriers use this stack's line-up, HSE06 edges for the channel, and dielectric-dependent PBE0 edges for the vibrating glass. The channel is two mirrored halves, whose backs are capped with hydrogen and face each other across a gap.", "check_against_measurements": {"summary": "Barriers for holes were compared with 18 photoemission values from three groups, mostly of simple oxides on GaN. A change of insulator within one group's values was 0.63 eV off, against 1.03 eV for predicting no change, but among the metal oxides alone it was hardly better than predicting no change. Barriers for electrons failed the same check (1.6 eV off, no better than no change), and oxynitrides, the interface's own dipole and the other properties are unchecked.", "properties": {"barrier for holes": {"bar": "missed, with an error in a change of 0.63 eV, where 0.5 was allowed and predicting no change gives 1.03", "least_change_taken_as_resolved": "0.65 eV"}}, "failed": {"barrier for electrons": "an error in a change of 1.63 eV, against a bar of 0.50 and 1.60 for predicting no change"}}, "known_limit": "Against 12 measured cases on GaN and SiC, ten of this method's conduction edges were within about 0.8 eV, as often high as low. MgO's was about 3 eV too low, and that of an oxide of Al and Ti 1.5 eV too high. So a change in the barrier for electrons between insulators was no better than predicting none.", "caveats": ["By our own rule, a cell is partly crystallised if its cations' strongest Bragg peak is over half a perfect crystal's. Glassy ones have 0.15 to 0.4 of it, and some lie between.", "The hybrid's gaps of these glasses can miss those of real films by about 2 eV either way. Silica's is 9.9 eV against a measured 8.9 (Afanas'ev and Stesmans, 2000), and MgO's barriers on GaN are 2.3 eV for holes and 0.1 for electrons, against a measured 1.2 and 2.8 (Supardan and colleagues, 2019)."], "caution": "Some of these results are doubtful; see the notes after them.", "quench_ps": 13.8, "partly_crystallised": true, "strongest_bragg_peak_of_the_cations": 0.599, "barriers_ev": {"electrons": -0.33, "holes": 2.579}, "r2scan_gap_at_one_k_point_ev": 1.961, "largest_force_left_ev_angstrom": 0.047, "structure_from_learned_potential": {"lattice_angstrom": [[9.228, 5.328, 0.0], [-9.228, 5.328, 0.0], [0.0, 0.0, 45.921]], "sites_fractional": [["Si", 0.0076, 0.5023, 0.5957], ["Si", 0.1729, 0.8335, 0.5953], ["Si", 0.0056, 0.0017, 0.5984], ["Si", 0.1738, 0.3356, 0.5948], ["Si", 0.3375, 0.6685, 0.5947], ["Si", 0.339, 0.1686, 0.5967], ["Si", 0.5017, 0.5009, 0.5979], ["Si", 0.6695, 0.833, 0.5991], ["Si", 0.5076, 0.0063, 0.5969], ["Si", 0.6669, 0.3329, 0.5965], ["Si", 0.8374, 0.6656, 0.5982], ["Si", 0.8397, 0.1743, 0.5968], ["C", 0.1706, 0.6679, 0.5815], ["C", 0.3386, 0.0024, 0.583], ["C", 0.1701, 0.1656, 0.5832], ["C", 0.3386, 0.5024, 0.5821], ["C", 0.5062, 0.8374, 0.5836], ["C", 0.5022, 0.3353, 0.583], ["C", 0.671, 0.6678, 0.5844], ["C", 0.8373, 0.0019, 0.5851], ["C", 0.6717, 0.1698, 0.5826], ["C", 0.8369, 0.5002, 0.5838], ["C", 0.003, 0.8339, 0.5842], ["C", 0.006, 0.3357, 0.5822], ["Si", 0.167, 0.6667, 0.5412], ["Si", 0.3344, 0.0006, 0.5419], ["Si", 0.1669, 0.1659, 0.542], ["Si", 0.3345, 0.5004, 0.5415], ["Si", 0.5017, 0.8344, 0.5422], ["Si", 0.5002, 0.3338, 0.5421], ["Si", 0.6674, 0.6669, 0.5427], ["Si", 0.8338, 1.0, 0.5429], ["Si", 0.6673, 0.167, 0.5418], ["Si", 0.8336, 0.5001, 0.5423], ["Si", 0.9999, 0.8334, 0.5424], ["Si", 0.0007, 0.3336, 0.5415], ["C", 0.1667, 0.5, 0.5283], ["C", 0.3333, 0.8333, 0.5283], ["C", 0.1667, 1.0, 0.5283], ["C", 0.3333, 0.3333, 0.5283], ["C", 0.5, 0.6667, 0.5283], ["C", 0.5, 0.1667, 0.5283], ["C", 0.6667, 0.5, 0.5283], ["C", 0.8333, 0.8333, 0.5283], ["C", 0.6667, 1.0, 0.5283], ["C", 0.8333, 0.3333, 0.5283], ["C", 0.0, 0.6667, 0.5283], ["C", 0.0, 0.1667, 0.5283], ["Si", 0.1667, 0.5, 0.4871], ["Si", 0.3333, 0.8333, 0.4871], ["Si", 0.1667, 1.0, 0.4871], ["Si", 0.3333, 0.3333, 0.4871], ["Si", 0.5, 0.6667, 0.4871], ["Si", 0.5, 0.1667, 0.4871], ["Si", 0.6667, 0.5, 0.4871], ["Si", 0.8333, 0.8333, 0.4871], ["Si", 0.6667, 1.0, 0.4871], ["Si", 0.8333, 0.3333, 0.4871], ["Si", 0.0, 0.6667, 0.4871], ["Si", 0.0, 0.1667, 0.4871], ["C", 0.1667, 0.6667, 0.4734], ["C", 0.3333, 0.0, 0.4734], ["C", 0.1667, 0.1667, 0.4734], ["C", 0.3333, 0.5, 0.4734], ["C", 0.5, 0.8333, 0.4734], ["C", 0.5, 0.3333, 0.4734], ["C", 0.6667, 0.6667, 0.4734], ["C", 0.8333, 0.0, 0.4734], ["C", 0.6667, 0.1667, 0.4734], ["C", 0.8333, 0.5, 0.4734], ["C", 0.0, 0.8333, 0.4734], ["C", 0.0, 0.3333, 0.4734], ["Si", 0.1667, 0.6667, 0.4323], ["Si", 0.3333, 0.0, 0.4323], ["Si", 0.1667, 0.1667, 0.4323], ["Si", 0.3333, 0.5, 0.4323], ["Si", 0.5, 0.8333, 0.4323], ["Si", 0.5, 0.3333, 0.4323], ["Si", 0.6667, 0.6667, 0.4323], ["Si", 0.8333, 0.0, 0.4323], ["Si", 0.6667, 0.1667, 0.4323], ["Si", 0.8333, 0.5, 0.4323], ["Si", 0.0, 0.8333, 0.4323], ["Si", 0.0, 0.3333, 0.4323], ["C", 1.0, 0.5, 0.4187], ["C", 0.1667, 0.8333, 0.4187], ["C", 0.0, 0.0, 0.4187], ["C", 0.1667, 0.3333, 0.4187], ["C", 0.3333, 0.6667, 0.4187], ["C", 0.3333, 0.1667, 0.4187], ["C", 0.5, 0.5, 0.4187], ["C", 0.6667, 0.8333, 0.4187], ["C", 0.5, 1.0, 0.4187], ["C", 0.6667, 0.3333, 0.4187], ["C", 0.8333, 0.6667, 0.4187], ["C", 0.8333, 0.1667, 0.4187], ["Si", 1.0, 0.5, 0.3774], ["Si", 0.1667, 0.8333, 0.3774], ["Si", 0.0, 0.0, 0.3774], ["Si", 0.1667, 0.3333, 0.3774], ["Si", 0.3333, 0.6667, 0.3774], ["Si", 0.3333, 0.1667, 0.3774], ["Si", 0.5, 0.5, 0.3774], ["Si", 0.6667, 0.8333, 0.3774], ["Si", 0.5, 1.0, 0.3774], ["Si", 0.6667, 0.3333, 0.3774], ["Si", 0.8333, 0.6667, 0.3774], ["Si", 0.8333, 0.1667, 0.3774], ["C", 0.1667, 0.6667, 0.3637], ["C", 0.3333, 0.0, 0.3637], ["C", 0.1667, 0.1667, 0.3637], ["C", 0.3333, 0.5, 0.3637], ["C", 0.5, 0.8333, 0.3637], ["C", 0.5, 0.3333, 0.3637], ["C", 0.6667, 0.6667, 0.3637], ["C", 0.8333, 0.0, 0.3637], ["C", 0.6667, 0.1667, 0.3637], ["C", 0.8333, 0.5, 0.3637], ["C", 0.0, 0.8333, 0.3637], ["C", 0.0, 0.3333, 0.3637], ["H", 0.1667, 0.6667, 0.3404], ["H", 0.3333, 0.0, 0.3404], ["H", 0.1667, 0.1667, 0.3404], ["H", 0.3333, 0.5, 0.3404], ["H", 0.5, 0.8333, 0.3404], ["H", 0.5, 0.3333, 0.3404], ["H", 0.6667, 0.6667, 0.3404], ["H", 0.8333, 0.0, 0.3404], ["H", 0.6667, 0.1667, 0.3404], ["H", 0.8333, 0.5, 0.3404], ["H", 0.0, 0.8333, 0.3404], ["H", 0.0, 0.3333, 0.3404], ["Si", 0.9985, 0.5032, 0.9999], ["Si", 0.1637, 0.8361, 0.9988], ["Si", 0.9943, 0.9975, 0.9999], ["Si", 0.1662, 0.3325, 0.9979], ["Si", 0.3286, 0.6652, 0.9989], ["Si", 0.3364, 0.1652, 0.0005], ["Si", 0.5028, 0.4981, 0.0008], ["Si", 0.6557, 0.8242, 0.0013], ["Si", 0.4946, 0.9943, 0.9984], ["Si", 0.6668, 0.3332, 0.0013], ["Si", 0.8329, 0.6701, 0.9996], ["Si", 0.8288, 0.1617, 0.9976], ["C", 0.1652, 0.6685, 0.0132], ["C", 0.3321, 0.9981, 0.0137], ["C", 0.1657, 0.1658, 0.0124], ["C", 0.3324, 0.499, 0.0123], ["C", 0.4932, 0.8302, 0.0139], ["C", 0.4996, 0.3317, 0.0147], ["C", 0.6656, 0.6645, 0.0148], ["C", 0.8271, 0.9962, 0.0131], ["C", 0.664, 0.1626, 0.0126], ["C", 0.8325, 0.5019, 0.0139], ["C", 0.9986, 0.8346, 0.0136], ["C", 0.9978, 0.3313, 0.0118], ["Si", 0.1667, 0.6674, 0.0545], ["Si", 0.3333, 0.9994, 0.0546], ["Si", 0.1665, 0.1667, 0.0542], ["Si", 0.3328, 0.4998, 0.0542], ["Si", 0.4983, 0.8329, 0.0548], ["Si", 0.4999, 0.333, 0.0553], ["Si", 0.6667, 0.6662, 0.0552], ["Si", 0.8322, 0.9996, 0.0545], ["Si", 0.6663, 0.1654, 0.0542], ["Si", 0.8334, 0.5007, 0.0548], ["Si", 0.9999, 0.8336, 0.0547], ["Si", 0.9995, 0.3327, 0.0539], ["C", 0.1667, 0.5, 0.0684], ["C", 0.3333, 0.8333, 0.0684], ["C", 0.1667, 1.0, 0.0684], ["C", 0.3333, 0.3333, 0.0684], ["C", 0.5, 0.6667, 0.0684], ["C", 0.5, 0.1667, 0.0684], ["C", 0.6667, 0.5, 0.0684], ["C", 0.8333, 0.8333, 0.0684], ["C", 0.6667, 1.0, 0.0684], ["C", 0.8333, 0.3333, 0.0684], ["C", 0.0, 0.6667, 0.0684], ["C", 0.0, 0.1667, 0.0684], ["Si", 0.1667, 0.5, 0.1097], ["Si", 0.3333, 0.8333, 0.1097], ["Si", 0.1667, 1.0, 0.1097], ["Si", 0.3333, 0.3333, 0.1097], ["Si", 0.5, 0.6667, 0.1097], ["Si", 0.5, 0.1667, 0.1097], ["Si", 0.6667, 0.5, 0.1097], ["Si", 0.8333, 0.8333, 0.1097], ["Si", 0.6667, 1.0, 0.1097], ["Si", 0.8333, 0.3333, 0.1097], ["Si", 0.0, 0.6667, 0.1097], ["Si", 0.0, 0.1667, 0.1097], ["C", 0.1667, 0.6667, 0.1234], ["C", 0.3333, 0.0, 0.1234], ["C", 0.1667, 0.1667, 0.1234], ["C", 0.3333, 0.5, 0.1234], ["C", 0.5, 0.8333, 0.1234], ["C", 0.5, 0.3333, 0.1234], ["C", 0.6667, 0.6667, 0.1234], ["C", 0.8333, 0.0, 0.1234], ["C", 0.6667, 0.1667, 0.1234], ["C", 0.8333, 0.5, 0.1234], ["C", 0.0, 0.8333, 0.1234], ["C", 0.0, 0.3333, 0.1234], ["Si", 0.1667, 0.6667, 0.1645], ["Si", 0.3333, 0.0, 0.1645], ["Si", 0.1667, 0.1667, 0.1645], ["Si", 0.3333, 0.5, 0.1645], ["Si", 0.5, 0.8333, 0.1645], ["Si", 0.5, 0.3333, 0.1645], ["Si", 0.6667, 0.6667, 0.1645], ["Si", 0.8333, 0.0, 0.1645], ["Si", 0.6667, 0.1667, 0.1645], ["Si", 0.8333, 0.5, 0.1645], ["Si", 0.0, 0.8333, 0.1645], ["Si", 0.0, 0.3333, 0.1645], ["C", 1.0, 0.5, 0.1781], ["C", 0.1667, 0.8333, 0.1781], ["C", 0.0, 0.0, 0.1781], ["C", 0.1667, 0.3333, 0.1781], ["C", 0.3333, 0.6667, 0.1781], ["C", 0.3333, 0.1667, 0.1781], ["C", 0.5, 0.5, 0.1781], ["C", 0.6667, 0.8333, 0.1781], ["C", 0.5, 1.0, 0.1781], ["C", 0.6667, 0.3333, 0.1781], ["C", 0.8333, 0.6667, 0.1781], ["C", 0.8333, 0.1667, 0.1781], ["Si", 1.0, 0.5, 0.2193], ["Si", 0.1667, 0.8333, 0.2193], ["Si", 0.0, 0.0, 0.2193], ["Si", 0.1667, 0.3333, 0.2193], ["Si", 0.3333, 0.6667, 0.2193], ["Si", 0.3333, 0.1667, 0.2193], ["Si", 0.5, 0.5, 0.2193], ["Si", 0.6667, 0.8333, 0.2193], ["Si", 0.5, 1.0, 0.2193], ["Si", 0.6667, 0.3333, 0.2193], ["Si", 0.8333, 0.6667, 0.2193], ["Si", 0.8333, 0.1667, 0.2193], ["C", 0.1667, 0.6667, 0.2331], ["C", 0.3333, 0.0, 0.2331], ["C", 0.1667, 0.1667, 0.2331], ["C", 0.3333, 0.5, 0.2331], ["C", 0.5, 0.8333, 0.2331], ["C", 0.5, 0.3333, 0.2331], ["C", 0.6667, 0.6667, 0.2331], ["C", 0.8333, 0.0, 0.2331], ["C", 0.6667, 0.1667, 0.2331], ["C", 0.8333, 0.5, 0.2331], ["C", 0.0, 0.8333, 0.2331], ["C", 0.0, 0.3333, 0.2331], ["H", 0.1667, 0.6667, 0.2564], ["H", 0.3333, 0.0, 0.2564], ["H", 0.1667, 0.1667, 0.2564], ["H", 0.3333, 0.5, 0.2564], ["H", 0.5, 0.8333, 0.2564], ["H", 0.5, 0.3333, 0.2564], ["H", 0.6667, 0.6667, 0.2564], ["H", 0.8333, 0.0, 0.2564], ["H", 0.6667, 0.1667, 0.2564], ["H", 0.8333, 0.5, 0.2564], ["H", 0.0, 0.8333, 0.2564], ["H", 0.0, 0.3333, 0.2564], ["O", 0.673, 0.1529, 0.6874], ["La", 0.3681, 0.2656, 0.8687], ["La", 0.7764, 0.907, 0.9323], ["O", 0.6677, 0.3362, 0.9658], ["O", 0.8721, 0.0774, 0.7177], ["O", 0.6699, 0.8287, 0.6352], ["La", 0.202, 0.5542, 0.8644], ["O", 0.0708, 0.0118, 0.7464], ["O", 0.7424, 0.3395, 0.9104], ["Y", 0.5216, 0.1676, 0.9349], ["O", 0.6418, 0.6593, 0.911], ["O", 0.8435, 0.6626, 0.6346], ["O", 0.499, 0.5027, 0.6332], ["O", 0.9799, 0.9618, 0.8986], ["Y", 0.7843, 0.6227, 0.8012], ["O", 0.3569, 0.9981, 0.9036], ["O", 0.5552, 0.4234, 0.7853], ["Y", 0.2858, 0.025, 0.7344], ["Y", 0.8253, 0.8537, 0.7315], ["O", 0.3282, 0.232, 0.7023], ["La", 0.8097, 0.0347, 0.6676], ["O", 0.272, 0.9631, 0.6846], ["La", 0.5555, 0.2044, 0.7974], ["O", 0.4032, 0.7278, 0.8937], ["O", 0.0218, 0.8066, 0.8109], ["O", 0.7496, 0.1638, 0.7847], ["O", 0.6452, 0.9019, 0.7518], ["O", 0.6453, 0.4291, 0.6855], ["La", 0.6193, 0.708, 0.8634], ["Y", 0.1901, 0.1879, 0.6616], ["O", 0.7967, 0.6322, 0.8532], ["O", 0.1304, 0.2682, 0.7871], ["O", 0.017, 0.0059, 0.635], ["O", 0.4559, 0.329, 0.9139], ["O", 0.8363, 0.6555, 0.7515], ["O", 0.9524, 0.3808, 0.7452], ["O", 0.3033, 0.0497, 0.7845], ["O", 0.3203, 0.6612, 0.9626], ["O", 0.3442, 0.1724, 0.6327], ["O", 0.546, 0.2079, 0.8515], ["La", 0.37, 0.4781, 0.7989], ["La", 0.786, 0.4023, 0.8614], ["O", 0.1638, 0.8468, 0.9635], ["La", 0.0467, 0.8271, 0.8649], ["O", 0.6569, 0.3246, 0.632], ["La", 0.9539, 0.1193, 0.8634], ["Y", 0.3591, 0.8468, 0.659], ["O", 0.6061, 0.6677, 0.7115], ["O", 0.868, 0.8422, 0.6854], ["Y", 0.678, 0.9364, 0.7995], ["Y", 0.0045, 0.6073, 0.7362], ["O", 0.0003, 0.5149, 0.9645], ["La", 0.8355, 0.3943, 0.6659], ["La", 0.2453, 0.8062, 0.8005], ["O", 0.484, 0.9847, 0.9624], ["Y", 0.4958, 0.1978, 0.6694], ["O", 0.2262, 0.7847, 0.7457], ["La", 0.9641, 0.3611, 0.9311], ["La", 0.1698, 0.1314, 0.9332], ["O", 0.6275, 0.7992, 0.9665], ["Y", 0.7284, 0.1502, 0.7365], ["Y", 0.1853, 0.4993, 0.6601], ["La", 0.4267, 0.7097, 0.7325], ["O", 0.333, 0.6694, 0.63], ["O", 0.0831, 0.2941, 0.6836], ["O", 0.3499, 0.166, 0.9648], ["O", 0.9638, 0.34, 0.8485], ["O", 0.6932, 0.9648, 0.8729], ["O", 0.1577, 0.3143, 0.8981], ["O", 0.8304, 0.6797, 0.9642], ["Y", 0.2631, 0.7854, 0.9313], ["O", 0.0212, 0.5045, 0.6313], ["O", 0.8164, 0.4372, 0.809], ["Y", 0.9679, 0.3522, 0.7983], ["O", 0.193, 0.5588, 0.8067], ["O", 0.515, 0.4945, 0.9652], ["O", 0.079, 0.6027, 0.9009], ["O", 0.2396, 0.795, 0.8516], ["Y", 0.6961, 0.5114, 0.9357], ["Y", 0.6566, 0.6367, 0.6649], ["O", 0.8269, 0.154, 0.9613], ["O", 0.3349, 0.6757, 0.6883], ["O", 0.1586, 0.0818, 0.8464], ["O", 0.5304, 0.1808, 0.7413], ["O", 0.1808, 0.827, 0.6308], ["O", 0.6185, 0.7041, 0.8086], ["O", 0.4921, 0.9442, 0.8174], ["O", 0.8478, 0.1959, 0.6321], ["O", 0.5123, 0.0184, 0.6327], ["La", 0.1142, 0.2579, 0.734], ["O", 0.1873, 0.3397, 0.6302], ["Y", 0.0306, 0.8077, 0.6649], ["Y", 0.4705, 0.9523, 0.8668], ["Y", 0.0941, 0.0416, 0.7981], ["O", 0.1706, 0.3321, 0.9614], ["O", 0.3981, 0.4868, 0.8516], ["O", 0.0093, 0.6179, 0.6894], ["La", 0.3889, 0.5323, 0.9305], ["La", 0.5489, 0.4311, 0.7325], ["O", 0.8901, 0.0137, 0.8179], ["O", 0.9842, 0.9988, 0.964], ["O", 0.354, 0.476, 0.7466]]}, "structure_after_r2scan": {"lattice_angstrom": [[9.228, 5.328, 0.0], [-9.228, 5.328, 0.0], [0.0, 0.0, 45.921]], "sites_fractional": [["Si", 0.0064, 0.5021, 0.5958], ["Si", 0.1703, 0.8328, 0.5953], ["Si", 0.0035, 0.0014, 0.5984], ["Si", 0.1721, 0.3347, 0.5947], ["Si", 0.3361, 0.6684, 0.5948], ["Si", 0.3372, 0.1681, 0.5966], ["Si", 0.499, 0.4997, 0.5979], ["Si", 0.6674, 0.8322, 0.599], ["Si", 0.5056, 0.0052, 0.597], ["Si", 0.6651, 0.332, 0.5965], ["Si", 0.8345, 0.6643, 0.5981], ["Si", 0.838, 0.1746, 0.5968], ["C", 0.1692, 0.6678, 0.5816], ["C", 0.3368, 0.0017, 0.5831], ["C", 0.1686, 0.1651, 0.5832], ["C", 0.3367, 0.5021, 0.5822], ["C", 0.5046, 0.8367, 0.5837], ["C", 0.5009, 0.3349, 0.5831], ["C", 0.6688, 0.6669, 0.5845], ["C", 0.8355, 0.0018, 0.5853], ["C", 0.6697, 0.1689, 0.5827], ["C", 0.8355, 0.4995, 0.584], ["C", 0.0008, 0.8334, 0.5843], ["C", 0.0049, 0.3356, 0.5823], ["Si", 0.1668, 0.6665, 0.5413], ["Si", 0.3342, 0.0005, 0.5419], ["Si", 0.1667, 0.1657, 0.542], ["Si", 0.3342, 0.5004, 0.5416], ["Si", 0.5014, 0.8343, 0.5422], ["Si", 0.5, 0.3337, 0.5421], ["Si", 0.6669, 0.6666, 0.5427], ["Si", 0.8335, 0.0, 0.5429], ["Si", 0.6669, 0.1668, 0.5419], ["Si", 0.8334, 0.4999, 0.5423], ["Si", 0.9996, 0.8333, 0.5424], ["Si", 0.0007, 0.3337, 0.5416], ["C", 0.1667, 0.5, 0.5283], ["C", 0.3333, 0.8333, 0.5283], ["C", 0.1667, 1.0, 0.5283], ["C", 0.3333, 0.3333, 0.5283], ["C", 0.5, 0.6667, 0.5283], ["C", 0.5, 0.1667, 0.5283], ["C", 0.6667, 0.5, 0.5283], ["C", 0.8333, 0.8333, 0.5283], ["C", 0.6667, 1.0, 0.5283], ["C", 0.8333, 0.3333, 0.5283], ["C", 0.0, 0.6667, 0.5283], ["C", 0.0, 0.1667, 0.5283], ["Si", 0.1667, 0.5, 0.4871], ["Si", 0.3333, 0.8333, 0.4871], ["Si", 0.1667, 1.0, 0.4871], ["Si", 0.3333, 0.3333, 0.4871], ["Si", 0.5, 0.6667, 0.4871], ["Si", 0.5, 0.1667, 0.4871], ["Si", 0.6667, 0.5, 0.4871], ["Si", 0.8333, 0.8333, 0.4871], ["Si", 0.6667, 1.0, 0.4871], ["Si", 0.8333, 0.3333, 0.4871], ["Si", 0.0, 0.6667, 0.4871], ["Si", 0.0, 0.1667, 0.4871], ["C", 0.1667, 0.6667, 0.4734], ["C", 0.3333, 0.0, 0.4734], ["C", 0.1667, 0.1667, 0.4734], ["C", 0.3333, 0.5, 0.4734], ["C", 0.5, 0.8333, 0.4734], ["C", 0.5, 0.3333, 0.4734], ["C", 0.6667, 0.6667, 0.4734], ["C", 0.8333, 0.0, 0.4734], ["C", 0.6667, 0.1667, 0.4734], ["C", 0.8333, 0.5, 0.4734], ["C", 0.0, 0.8333, 0.4734], ["C", 0.0, 0.3333, 0.4734], ["Si", 0.1667, 0.6667, 0.4323], ["Si", 0.3333, 0.0, 0.4323], ["Si", 0.1667, 0.1667, 0.4323], ["Si", 0.3333, 0.5, 0.4323], ["Si", 0.5, 0.8333, 0.4323], ["Si", 0.5, 0.3333, 0.4323], ["Si", 0.6667, 0.6667, 0.4323], ["Si", 0.8333, 0.0, 0.4323], ["Si", 0.6667, 0.1667, 0.4323], ["Si", 0.8333, 0.5, 0.4323], ["Si", 0.0, 0.8333, 0.4323], ["Si", 0.0, 0.3333, 0.4323], ["C", 1.0, 0.5, 0.4187], ["C", 0.1667, 0.8333, 0.4187], ["C", 0.0, 0.0, 0.4187], ["C", 0.1667, 0.3333, 0.4187], ["C", 0.3333, 0.6667, 0.4187], ["C", 0.3333, 0.1667, 0.4187], ["C", 0.5, 0.5, 0.4187], ["C", 0.6667, 0.8333, 0.4187], ["C", 0.5, 1.0, 0.4187], ["C", 0.6667, 0.3333, 0.4187], ["C", 0.8333, 0.6667, 0.4187], ["C", 0.8333, 0.1667, 0.4187], ["Si", 1.0, 0.5, 0.3774], ["Si", 0.1667, 0.8333, 0.3774], ["Si", 0.0, 0.0, 0.3774], ["Si", 0.1667, 0.3333, 0.3774], ["Si", 0.3333, 0.6667, 0.3774], ["Si", 0.3333, 0.1667, 0.3774], ["Si", 0.5, 0.5, 0.3774], ["Si", 0.6667, 0.8333, 0.3774], ["Si", 0.5, 1.0, 0.3774], ["Si", 0.6667, 0.3333, 0.3774], ["Si", 0.8333, 0.6667, 0.3774], ["Si", 0.8333, 0.1667, 0.3774], ["C", 0.1667, 0.6667, 0.3637], ["C", 0.3333, 0.0, 0.3637], ["C", 0.1667, 0.1667, 0.3637], ["C", 0.3333, 0.5, 0.3637], ["C", 0.5, 0.8333, 0.3637], ["C", 0.5, 0.3333, 0.3637], ["C", 0.6667, 0.6667, 0.3637], ["C", 0.8333, 0.0, 0.3637], ["C", 0.6667, 0.1667, 0.3637], ["C", 0.8333, 0.5, 0.3637], ["C", 0.0, 0.8333, 0.3637], ["C", 0.0, 0.3333, 0.3637], ["H", 0.1667, 0.6667, 0.3404], ["H", 0.3333, 0.0, 0.3404], ["H", 0.1667, 0.1667, 0.3404], ["H", 0.3333, 0.5, 0.3404], ["H", 0.5, 0.8333, 0.3404], ["H", 0.5, 0.3333, 0.3404], ["H", 0.6667, 0.6667, 0.3404], ["H", 0.8333, 0.0, 0.3404], ["H", 0.6667, 0.1667, 0.3404], ["H", 0.8333, 0.5, 0.3404], ["H", 0.0, 0.8333, 0.3404], ["H", 0.0, 0.3333, 0.3404], ["Si", 0.9974, 0.5031, 0.9997], ["Si", 0.1628, 0.8345, 0.9995], ["Si", 0.9979, 0.9986, 0.0011], ["Si", 0.1654, 0.3337, 0.9987], ["Si", 0.3271, 0.6665, 0.9994], ["Si", 0.3331, 0.164, 0.0007], ["Si", 0.5018, 0.4969, 0.0011], ["Si", 0.6519, 0.8234, 0.0013], ["Si", 0.4934, 0.9947, 0.999], ["Si", 0.6645, 0.3303, 0.0013], ["Si", 0.831, 0.6698, 0.9998], ["Si", 0.8287, 0.1603, 0.998], ["C", 0.1633, 0.667, 0.0136], ["C", 0.3305, 0.9978, 0.0139], ["C", 0.1657, 0.1674, 0.0132], ["C", 0.3325, 0.5001, 0.0123], ["C", 0.4918, 0.8307, 0.0142], ["C", 0.4982, 0.3302, 0.0146], ["C", 0.6641, 0.6644, 0.0147], ["C", 0.827, 0.9945, 0.0128], ["C", 0.6639, 0.162, 0.0128], ["C", 0.8306, 0.501, 0.0133], ["C", 0.9975, 0.8329, 0.0139], ["C", 0.9967, 0.3318, 0.0119], ["Si", 0.1664, 0.667, 0.0546], ["Si", 0.333, 0.9993, 0.0547], ["Si", 0.1667, 0.1671, 0.0546], ["Si", 0.3331, 0.5002, 0.0543], ["Si", 0.498, 0.8329, 0.0549], ["Si", 0.4996, 0.3326, 0.0552], ["Si", 0.6666, 0.6662, 0.0552], ["Si", 0.8319, 0.999, 0.0544], ["Si", 0.6662, 0.1653, 0.0543], ["Si", 0.833, 0.5006, 0.0546], ["Si", 0.9995, 0.8329, 0.0548], ["Si", 0.9992, 0.3328, 0.054], ["C", 0.1667, 0.5, 0.0684], ["C", 0.3333, 0.8333, 0.0684], ["C", 0.1667, 1.0, 0.0684], ["C", 0.3333, 0.3333, 0.0684], ["C", 0.5, 0.6667, 0.0684], ["C", 0.5, 0.1667, 0.0684], ["C", 0.6667, 0.5, 0.0684], ["C", 0.8333, 0.8333, 0.0684], ["C", 0.6667, 1.0, 0.0684], ["C", 0.8333, 0.3333, 0.0684], ["C", 0.0, 0.6667, 0.0684], ["C", 0.0, 0.1667, 0.0684], ["Si", 0.1667, 0.5, 0.1097], ["Si", 0.3333, 0.8333, 0.1097], ["Si", 0.1667, 1.0, 0.1097], ["Si", 0.3333, 0.3333, 0.1097], ["Si", 0.5, 0.6667, 0.1097], ["Si", 0.5, 0.1667, 0.1097], ["Si", 0.6667, 0.5, 0.1097], ["Si", 0.8333, 0.8333, 0.1097], ["Si", 0.6667, 1.0, 0.1097], ["Si", 0.8333, 0.3333, 0.1097], ["Si", 0.0, 0.6667, 0.1097], ["Si", 0.0, 0.1667, 0.1097], ["C", 0.1667, 0.6667, 0.1234], ["C", 0.3333, 0.0, 0.1234], ["C", 0.1667, 0.1667, 0.1234], ["C", 0.3333, 0.5, 0.1234], ["C", 0.5, 0.8333, 0.1234], ["C", 0.5, 0.3333, 0.1234], ["C", 0.6667, 0.6667, 0.1234], ["C", 0.8333, 0.0, 0.1234], ["C", 0.6667, 0.1667, 0.1234], ["C", 0.8333, 0.5, 0.1234], ["C", 0.0, 0.8333, 0.1234], ["C", 0.0, 0.3333, 0.1234], ["Si", 0.1667, 0.6667, 0.1645], ["Si", 0.3333, 0.0, 0.1645], ["Si", 0.1667, 0.1667, 0.1645], ["Si", 0.3333, 0.5, 0.1645], ["Si", 0.5, 0.8333, 0.1645], ["Si", 0.5, 0.3333, 0.1645], ["Si", 0.6667, 0.6667, 0.1645], ["Si", 0.8333, 0.0, 0.1645], ["Si", 0.6667, 0.1667, 0.1645], ["Si", 0.8333, 0.5, 0.1645], ["Si", 0.0, 0.8333, 0.1645], ["Si", 0.0, 0.3333, 0.1645], ["C", 1.0, 0.5, 0.1781], ["C", 0.1667, 0.8333, 0.1781], ["C", 0.0, 0.0, 0.1781], ["C", 0.1667, 0.3333, 0.1781], ["C", 0.3333, 0.6667, 0.1781], ["C", 0.3333, 0.1667, 0.1781], ["C", 0.5, 0.5, 0.1781], ["C", 0.6667, 0.8333, 0.1781], ["C", 0.5, 1.0, 0.1781], ["C", 0.6667, 0.3333, 0.1781], ["C", 0.8333, 0.6667, 0.1781], ["C", 0.8333, 0.1667, 0.1781], ["Si", 1.0, 0.5, 0.2193], ["Si", 0.1667, 0.8333, 0.2193], ["Si", 0.0, 0.0, 0.2193], ["Si", 0.1667, 0.3333, 0.2193], ["Si", 0.3333, 0.6667, 0.2193], ["Si", 0.3333, 0.1667, 0.2193], ["Si", 0.5, 0.5, 0.2193], ["Si", 0.6667, 0.8333, 0.2193], ["Si", 0.5, 1.0, 0.2193], ["Si", 0.6667, 0.3333, 0.2193], ["Si", 0.8333, 0.6667, 0.2193], ["Si", 0.8333, 0.1667, 0.2193], ["C", 0.1667, 0.6667, 0.2331], ["C", 0.3333, 0.0, 0.2331], ["C", 0.1667, 0.1667, 0.2331], ["C", 0.3333, 0.5, 0.2331], ["C", 0.5, 0.8333, 0.2331], ["C", 0.5, 0.3333, 0.2331], ["C", 0.6667, 0.6667, 0.2331], ["C", 0.8333, 0.0, 0.2331], ["C", 0.6667, 0.1667, 0.2331], ["C", 0.8333, 0.5, 0.2331], ["C", 0.0, 0.8333, 0.2331], ["C", 0.0, 0.3333, 0.2331], ["H", 0.1667, 0.6667, 0.2564], ["H", 0.3333, 0.0, 0.2564], ["H", 0.1667, 0.1667, 0.2564], ["H", 0.3333, 0.5, 0.2564], ["H", 0.5, 0.8333, 0.2564], ["H", 0.5, 0.3333, 0.2564], ["H", 0.6667, 0.6667, 0.2564], ["H", 0.8333, 0.0, 0.2564], ["H", 0.6667, 0.1667, 0.2564], ["H", 0.8333, 0.5, 0.2564], ["H", 0.0, 0.8333, 0.2564], ["H", 0.0, 0.3333, 0.2564], ["O", 0.6676, 0.1513, 0.6871], ["La", 0.3586, 0.2537, 0.8673], ["La", 0.7963, 0.8747, 0.9369], ["O", 0.663, 0.3277, 0.9656], ["O", 0.8578, 0.0704, 0.7176], ["O", 0.6667, 0.8268, 0.6352], ["La", 0.182, 0.5417, 0.8648], ["O", 0.056, 0.0033, 0.746], ["O", 0.7226, 0.3259, 0.9093], ["Y", 0.5053, 0.1563, 0.9353], ["O", 0.6398, 0.6492, 0.9112], ["O", 0.8367, 0.6593, 0.6346], ["O", 0.4926, 0.4994, 0.6333], ["O", 0.9737, 0.9646, 0.8974], ["Y", 0.7657, 0.6156, 0.801], ["O", 0.3474, 0.9892, 0.9032], ["O", 0.5372, 0.4149, 0.7851], ["Y", 0.2728, 0.0206, 0.7339], ["Y", 0.8095, 0.8477, 0.7312], ["O", 0.3118, 0.2303, 0.7046], ["La", 0.8027, 0.0334, 0.6665], ["O", 0.2638, 0.9663, 0.6841], ["La", 0.5415, 0.1958, 0.7958], ["O", 0.3852, 0.7111, 0.8941], ["O", 0.0073, 0.796, 0.8107], ["O", 0.7394, 0.1558, 0.7849], ["O", 0.6301, 0.8937, 0.7526], ["O", 0.6361, 0.4242, 0.6857], ["La", 0.5983, 0.6939, 0.8633], ["Y", 0.1862, 0.1848, 0.6615], ["O", 0.7791, 0.6228, 0.8526], ["O", 0.1119, 0.2593, 0.7869], ["O", 0.0126, 0.0045, 0.6353], ["O", 0.4315, 0.3176, 0.9137], ["O", 0.8178, 0.6495, 0.7518], ["O", 0.9377, 0.3777, 0.7448], ["O", 0.2894, 0.0453, 0.7837], ["O", 0.3144, 0.6641, 0.963], ["O", 0.3403, 0.1704, 0.6327], ["O", 0.5332, 0.1984, 0.8503], ["La", 0.3518, 0.4683, 0.7989], ["La", 0.7746, 0.3967, 0.8608], ["O", 0.1598, 0.8399, 0.9642], ["La", 0.0313, 0.8139, 0.8647], ["O", 0.654, 0.3236, 0.632], ["La", 0.9363, 0.1064, 0.8611], ["Y", 0.3493, 0.8452, 0.6586], ["O", 0.5916, 0.6621, 0.711], ["O", 0.8579, 0.8394, 0.6856], ["Y", 0.6611, 0.9285, 0.8016], ["Y", 0.987, 0.6036, 0.7358], ["O", 0.9985, 0.5153, 0.964], ["La", 0.833, 0.3962, 0.6657], ["La", 0.2272, 0.7979, 0.7997], ["O", 0.4817, 0.9863, 0.9632], ["Y", 0.4948, 0.1956, 0.6682], ["O", 0.2092, 0.7778, 0.7457], ["La", 0.9466, 0.3496, 0.9319], ["La", 0.1707, 0.1534, 0.9328], ["O", 0.6174, 0.7968, 0.9665], ["Y", 0.7165, 0.1429, 0.7363], ["Y", 0.1849, 0.496, 0.6591], ["La", 0.412, 0.7051, 0.7327], ["O", 0.3317, 0.6705, 0.6302], ["O", 0.0737, 0.2896, 0.6832], ["O", 0.341, 0.1629, 0.965], ["O", 0.9459, 0.3278, 0.847], ["O", 0.6661, 0.9456, 0.8616], ["O", 0.1265, 0.3205, 0.8993], ["O", 0.8245, 0.6812, 0.9638], ["Y", 0.2449, 0.7773, 0.9308], ["O", 0.0204, 0.5053, 0.6317], ["O", 0.8024, 0.4327, 0.8083], ["Y", 0.9545, 0.3487, 0.7971], ["O", 0.1789, 0.5522, 0.8074], ["O", 0.5161, 0.4912, 0.9655], ["O", 0.0497, 0.6076, 0.8971], ["O", 0.2282, 0.7915, 0.8509], ["Y", 0.6896, 0.4996, 0.9361], ["Y", 0.6505, 0.6343, 0.6644], ["O", 0.8305, 0.1514, 0.9618], ["O", 0.3199, 0.6744, 0.6886], ["O", 0.1461, 0.0803, 0.8454], ["O", 0.5174, 0.1718, 0.741], ["O", 0.1746, 0.8255, 0.6309], ["O", 0.5951, 0.6926, 0.8092], ["O", 0.4701, 0.9409, 0.8147], ["O", 0.8459, 0.1981, 0.6321], ["O", 0.5091, 0.0154, 0.6331], ["La", 0.1004, 0.2507, 0.7333], ["O", 0.1845, 0.3356, 0.6302], ["Y", 0.0206, 0.8081, 0.6639], ["Y", 0.4549, 0.948, 0.8642], ["Y", 0.0805, 0.033, 0.7969], ["O", 0.1705, 0.337, 0.9622], ["O", 0.3782, 0.4728, 0.8515], ["O", 0.9918, 0.6193, 0.6898], ["La", 0.3922, 0.544, 0.9326], ["La", 0.5323, 0.4258, 0.7318], ["O", 0.8764, 0.9936, 0.8163], ["O", 0.001, 0.0019, 0.9652], ["O", 0.3371, 0.4721, 0.7468]]}, "definitions": "The barrier for holes is the channel's valence edge less the insulator's, and that for electrons is the insulator's conduction edge less the channel's. By our own rule, the glass's valence edge passes over one filled level for every 20 anions, which in oxides usually puts it 0.2 to 0.7 eV under the highest, and with nitrogen can put it further. Its conduction edge passes over up to as many empty levels that are spread over fewer than ten atoms.", "notes_on_the_results": {"caveats": ["Half or more of this design's stacks partly crystallised, so its mean barriers aren't those of a wholly amorphous insulator."]}, "run_times": ["r²SCAN and HSE06 on the channel's crystal (8 atoms): 8 s on 16 vCPUs (Intel Xeon).", "melt, quench and vibrations of the glass with PET-MAD, 6 runs (95 atoms): 1,310 to 1,797 s each on 4 vCPUs (AMD EPYC).", "r²SCAN relaxation of the glass in the DFT code, 6 runs (95 atoms): 314 to 618 s each on 16 vCPUs (AMD EPYC, Intel Xeon).", "levels of the glass in the DFT code, once with HSE06 and twice with dielectric-dependent PBE0, 6 runs (95 atoms): 247 to 301 s each on 16 vCPUs (AMD EPYC).", "melt and quench of the insulator on the channel with PET-MAD, 10 runs (270 atoms): 1,211 to 9,970 s each on 16 vCPUs (AMD EPYC).", "r²SCAN relaxation of the stack in the DFT code, 10 runs (366 atoms): 231 to 517 s each on 16 vCPUs (AMD EPYC, Intel Xeon)."]}